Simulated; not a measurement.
{"formula": "HgHfSe2", "space_group": "R3m", "property": "refractive index and optical absorption", "method": {"name": "r²SCAN+rVV10 by independent particles, moved to HSE06's gap, without excitons, local fields, phonons or spin–orbit coupling", "program": "dft", "known_error": "In our tests on 54 crystals with direct gaps over 1.2 eV, it missed the refractive index measured below the gap by 3% on average, while Abbe numbers were about a quarter too high, and absorption near the edge was often only half the measured."}, "notes": ["If p, d or f levels of Hg form a band edge, spin–orbit coupling mixes them, which can brighten a weak or forbidden transition, though not one that parity forbids.", "Coordinates of k are in the reciprocal axes of the conventional cell.", "The remaining notes are on the crystal's structure and ground state.", "Without spin–orbit coupling, a narrow gap in r²SCAN+rVV10 of a compound of Sb, Te, Hg or Tl can be too wide as well as too narrow."], "caution": "The crystal's structure or ground state is in some doubt; see the notes after the results.", "structure": {"cell": {"a": 3.718, "c": 27.173}, "sites": [["Hg", "3a", 0, 0, 0], ["Hf", "3a", 0, 0, 0.1689], ["Se", "3a", 0, 0, 0.5602], ["Se", "3a", 0, 0, 0.7775]], "relaxed_in": "r²SCAN+rVV10", "starting_structure": "a calculated one from the Alexandria database"}, "values": {"refractive_index_at_long_wavelengths": 3.25, "electronic_permittivity": 10.5, "refractive_index_at_589_nm": 4.15, "refractive_index_at_589_nm_by_polarisation": {"across c": 4.52, "along c": 3.31}, "birefringence_at_long_wavelengths": 0.272, "birefringence_at_589_nm": 1.216, "abbe_number": null, "onset_of_direct_absorption_at_1_per_μm_eV": 1.03, "onset_above_band_gap_eV": 0.26, "onset_of_direct_absorption_at_10_per_μm_eV": 2.01, "direct_absorption_at_589_nm_per_μm": 18, "efficiency_of_an_ideal_solar_cell_0.5_μm_thick_by_direct_absorption_percent": 20.5}, "ground_state": {"method": "r²SCAN+rVV10", "program": "dft", "energy_above_hull_meV_per_atom": 52, "magnetic_order": "none"}, "notes_on_the_results": {"notes": ["Every transition is moved up by 0.20 eV, which makes the least direct gap 1.02 eV, as in HSE06. The band gap in HSE06 is 0.77 eV, and without phonons nothing is absorbed between the two.", "The transition across r²SCAN+rVV10's least direct gap, at the zone-boundary point k = (0, 0.5, 1), is weak: its Kane energy 2|p|²/m is 0.92 eV, as a mean over polarisations (1.0 across c and 0.78 along c). The first transition at that point whose mean Kane energy is 1 eV or more lies 1.20 eV higher.", "Up to 8 eV, the mean ε₂, smoothed by 0.1 eV, has 5 peaks, of which the lowest in energy and the most prominent are 18 at 2.5 eV, 10 at 3.4 eV, 9.9 at 5.2 eV and 9.7 at 6.0 eV.", "Light of 589 nm lies above the direct gap, so the index there is the real part of a complex one, which we haven't tested and which can change fast with the wavelength. The mean index doesn't rise from 656 nm to 486, where it is 3.87 and 3.77, so it has no Abbe number.", "Sunlight (AM1.5G) offers 56.6 mA/cm² above the band gap of 0.77 eV, of which a film 500 nm thick on a mirror, with no reflection at its front, absorbs 46.3 by direct transitions. With only the radiative loss of a perfect absorber with that gap, a film's efficiency would be 20.5%.", "The onsets share the error of HSE06's gap. In our tests on 27 semiconductors to which it gave under 1 eV, HSE06 missed the measured gap by 0.2 eV on average.", "The remaining notes are on the crystal's structure and ground state.", "The crystal's relaxation began in space group Cm with 4 atoms in the primitive cell, and ended within 0.03 Å of the higher symmetry of space group R3m.", "The crystal's strongest bonds, judged by their lengths, formed layers before its relaxation, and now form a three-dimensional network."]}, "run_times": {"this_property": ["HSE06 single point with band energies (4 atoms, 147 k-points, bands at 9 k-points): 29 s on 16 vCPUs (Intel Xeon).", "r²SCAN+rVV10 single point with independent-particle optics (4 atoms, 300 k-points, 150-point k-mesh for the optics, 65 bands, k·p interpolation between the k-points): 76 s on 4 vCPUs (Intel Xeon).", "r²SCAN+rVV10 single point with independent-particle optics (4 atoms, 300 k-points, 1 k-point for the optics, 12 empty bands): 54 s on 4 vCPUs (Intel Xeon).", "Together these used 16 vCPU-minutes."]}}